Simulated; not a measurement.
{"formula": "Sc4Mo2Ga3C3", "space_group": "C2/c", "property": "plasma frequency and Fermi velocity", "method": {"name": "r²SCAN", "program": "The DFT code and BoltzTraP2 26.3.1", "known_error": "In our tests on 28 metals, its plasma frequencies missed the measured ones by 13% in the median and were mostly too high, most of all in the magnets Fe and FeSn, at 1.7 and 2.6 times the measured."}, "notes": ["BoltzTraP2 interpolated the bands from 1214 irreducible k-points. The sums over the Fermi surface are at 300 K, without spin–orbit coupling. The plasma frequency is Drude's, unscreened. All electrons are taken to have one mean free path λ, which isn't calculated. Correlations that make electrons heavier are left out."], "structure": {"cell": {"a": 9.667, "b": 5.626, "c": 13.842, "beta": 103.98}, "sites": [["Sc", "8f", 0.1158, 0.0731, 0.096], ["Sc", "8f", 0.2121, 0.0898, 0.4038], ["Mo", "8f", 0.0619, 0.4131, 0.9259], ["Ga", "4e", 0, 0.8526, 0.25], ["Ga", "8f", 0.135, 0.4481, 0.2478], ["C", "4c", 0.25, 0.25, 0], ["C", "8f", 0.0799, 0.2598, 0.5]], "relaxed_in": "r²SCAN", "starting_structure": "a calculated one from the Open Quantum Materials Database"}, "values": {"plasma_frequency_eV": 2.91, "rms_fermi_velocity_1e5_m_per_s": 3.64, "resistivity_times_mean_free_path_1e-16_ohm_m2": 22.8, "lowest_plasma_frequency_eV": 1.62, "highest_plasma_frequency_eV": 3.38, "resistivity_times_mean_free_path_along_best_axis_1e-16_ohm_m2": 17.3, "resistivity_times_mean_free_path_along_worst_axis_1e-16_ohm_m2": 58.6}, "ground_state": {"method": "r²SCAN", "program": "dft", "energy_above_hull_meV_per_atom": 0, "magnetic_order": "none"}, "notes_on_the_results": {"notes": ["The plasma frequency is 3.38 eV at 4° from a, 3.37 along b and 1.62 at 4° from the normal to the ab plane, with a root mean square of 2.91. On their own k-mesh, these sums have 0.37 states per eV and atom at the Fermi level.", "The resistivity times λ is 17.3 × 10⁻¹⁶ Ω m² at 4° from a, 17.6 along b and 58.6 at 4° from the normal to the ab plane, with a harmonic mean of 22.8."]}, "run_times": {"this_property": ["r²SCAN single point with band energies, 8 runs (24 atoms, 144 k-points): from 25 s (bands at 70 k-points) to 77 s (bands at 320 k-points) on 16 vCPUs (AMD EPYC), summing to 7.6 min.", "BoltzTraP2, band interpolation and Boltzmann transport, 4 runs (24 atoms): from 2 s (6 bands, 70 irreducible k-points) to 7 s (7 bands, 1,214 irreducible k-points) on 4 vCPUs (AMD EPYC), summing to 15 s.", "Together these used 2.1 vCPU-hours."]}}